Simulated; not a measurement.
{"formula": "CuI", "space_group": "F-43m", "property": "sound speeds, the Debye temperature, and rough estimates of the thermal conductivity", "method": {"name": "Christoffel's equation for sound, starting from the crystal as relaxed in optB86b-vdW", "program": "VASP 6.6.1", "run_in": "optB86b-vdW", "by_quantity": ["Debye temperature, longitudinal speed of sound, transverse speed of sound: optB86b-vdW, from the elastic constants"], "in_general": "The elastic constants, from strained cells in the ground state's own method, give the speeds and the Debye temperature. Cahill's model gives the conductivity of a glass, and Slack's formula a rough one for the crystal, with no scattering calculated and the anharmonicity guessed from Poisson's ratio. In our test on 51 measured crystals, with r²SCAN's elastic constants, Slack's was typically off by a factor of 2.6, either way. The ground state's own program gives the stresses. Our own scripts fit the elastic constants to them, and apply the published formulas."}, "values": {"longitudinal_sound_speed_of_a_polycrystal_in_km/s": 3.29, "shear_sound_speed_of_a_polycrystal_in_km/s": 1.56, "Debye_mean_of_the_sound_speeds_in_km/s": 1.73, "highest_sound_speed_in_any_direction_in_km/s": 3.51, "lowest_sound_speed_in_any_direction_in_km/s": 1.17, "acoustic_impedance_of_a_polycrystal_in_MRayl": 19.0, "Debye_temperature_from_the_elastic_constants_in_K": 171, "least_lattice_thermal_conductivity_at_300_K_by_Cahill's_model_in_W/(m_K)": 0.38, "lattice_thermal_conductivity_at_300_K_by_Slack's_formula_in_W/(m_K)": 1.9}, "structure": {"cell": {"a": 6.023}, "sites": [["Cu", "4a", 0, 0, 0], ["I", "4c", 0.25, 0.25, 0.25]], "relaxed_in": "optB86b-vdW", "starting_structure": "a measured one from the Crystallography Open Database"}, "notes_on_the_results": {"notes": ["Sound, from the elastic constants by VASP's optB86b-vdW: in a polycrystal 3.29 km/s lengthwise and 1.56 in shear, from a bulk modulus of 43.8 GPa, a shear modulus of 14.1 GPa and a density of 5.79 g/cm³. Its acoustic impedance is 19.0 MRayl.", "The three waves' speeds in km/s are 3.06, 1.89 and 1.89 along a. Over all directions they range from 1.17 to 3.51.", "Debye temperature: 171 K, from a mean speed of 1.73 km/s, which is over the single crystal's directions and weights the slowest waves most.", "Cahill's model gives 0.38 W/(m K) at 300 K for the conductivity that its lattice would have as a glass, which is roughly the least that it could have.", "Slack's formula gives 1.9 W/(m K) at 300 K, for 2 atoms in the primitive cell and a Grüneisen parameter of 2.17, which is only guessed from Poisson's ratio, 0.35. No scattering of phonons was calculated."]}, "run_times": {"this_calculation": ["The learned potential PET-OMat, finite-difference Hessian to precondition DFT's relaxation, 2 runs (2 atoms): 9 to 10 s each on 4 vCPUs (AMD EPYC).", "VASP, optB86b-vdW relaxation in a fixed cell for the elastic constants, 2 runs (2 atoms, 7×7×7 k-mesh, 2 steps): 27 to 34 s each on 16 vCPUs (AMD EPYC).", "Together these used 18 vCPU-minutes."]}}